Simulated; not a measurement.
{"material": "Al0.75Sc0.25N with Y on 16.7% of the cation sites, as a (0001) film at -3% biaxial strain", "series": ["Wurtzites with 8 Y on cation sites, in a cell of 48 formula units, as a film at -3% strain: the host changes", "Al0.75Sc0.25N with 8 X on cation sites, in a cell of 48 formula units, as a film at -3% strain: the element X changes", "Al0.75Sc0.25N with n Y on cation sites, in a cell of 48 formula units, as a film at -3% strain: the number n changes", "Al0.75Sc0.25N with 8 Y on cation sites, in a cell of 48 formula units, as a film: the strain changes"], "method": "Plane-wave PAW DFT in our DFT code, with static nuclei, in a neutral periodic cell of 48 formula units, Al28Sc12Y8N48. Structures were searched with the learned potential PET-MAD, which also proposed the steps, and relaxed on r²SCAN+rVV10's forces at the k-point (¼, ¼, ¼). Values in r²SCAN, PBEsol and LDA are each relaxed again in that functional, on its own lattice, and HSE06's are single points on the r²SCAN+rVV10 structures. Energies, gaps and charges are taken on four k-points that include Γ, after a search for lower electronic states, which also tries spin in the main method, and in the others if the gap is narrow. A gap is between the last filled and the first empty level there, a defect's included. The smooth cutoff is centred at 570 eV, or 510 eV in HSE06. The film is a bulk cell with no surfaces, whose plane is held at this strain from the same composition's stress-free wurtzite phase (positive is tensile). Its height is free. The cations are in one fixed quasi-random arrangement. VASP 6.6.1 repeated the r²SCAN+rVV10 points at (¼, ¼, ¼) and 600 eV. Coordinations are Hoppe's effective ones, with their weighted bond lengths. The dopants' and vacancies' sites aren't searched again in the reversed state, so it can differ in energy. Uniform reversal is a climbing elastic band on which the columns of atoms along c are held in step. The atoms are otherwise free. A barrier is its top over the starting state. That top wasn't tested for a second unstable direction, so a lower way may lie beside it. The polarisation is half the charge that a reversal moves along c, by Berry phases. Those phases, and the images' and the reversed state's energies, are at (¼, ¼, ¼). The steepest slope is the field along c at which the band's own path would run downhill throughout. Nothing is relaxed in a field, so it only estimates the intrinsic coercive field. Real films switch by nuclei and moving walls, at lower fields. The free path holds no atoms, and its barrier depends on the cell's size. It was searched with PET-MAD, on which its way between the saddles rests. The other methods have only the saddle that is highest in the main one.", "known_errors": ["The checks against measurements give mean differences, for r²SCAN+rVV10 unless another method is named. Our marks were set beforehand. A value's is in brackets, and changes between compositions or stresses have to be within 50% of their size, with 80% going the right way.", "The polarisation, against the remanent one of AlScN, AlBN, AlYN, AlGdN, GaScN and ZnMgO films: 7% off on 15 values (mark 10%); the changes are 37% off; 6 of 6 go the right way. This met our marks.", "The steepest slope of a uniform reversal's energy against its polarisation, in stress-free cells, against alloy films' coercive fields: 4.0 times as large on 9 values (mark 50%). This missed our marks. In clamped AlScN it's 6 times. Films switch by nuclei and moving walls.", "That slope's relative changes, against those of coercive fields: the changes are 39% off; 12 of 14 go the right way. This met our marks.", "Barriers have no measured values. Other dopants weren't checked, nor the effects of vacancies.", "VASP's r²SCAN+rVV10 differs by 1% on 6 barriers (of 228 meV per formula unit on average).", "In undoped crystals, on 24 barriers (of 409 meV per formula unit on average), the differences from the RPA are 3% for r²SCAN+rVV10, 4% for r²SCAN, 8% for PBEsol, 4% for LDA and 2% for HSE06.", "The free path is searched twice, the second time harder, and the lower sound one is kept. ", "Our DFT code warns that the Berry phases' mesh is coarse, but 2×2×4 k-points changed 7 polarisations by 0.2% at most.", "Another quasi-random arrangement of the dopants changed 12 uniform barriers by 4% on average, and 19 meV per formula unit at most."], "starting_state": {"r²SCAN+rVV10": {"a_A": 3.251, "c_A": 5.247, "c_over_a": 1.614, "mean_u": 0.3835, "least_and_most_buckling_of_a_column_A": [0.36, 0.77], "volume_per_cation_site_A3": 24.01, "by_element": {"Al": {"coordination": 4.0, "bond_A": 1.898, "bader_charge_e": 2.49}, "Y": {"coordination": 4.0, "bond_A": 2.195, "bader_charge_e": 1.95}, "Sc": {"coordination": 4.0, "bond_A": 2.074, "bader_charge_e": 1.87}, "N": {"coordination": 3.6, "bond_A": 1.951, "bader_charge_e": -2.24}}, "mean_stress_in_the_plane_GPa": -7.9}, "gap_eV": {"r²SCAN+rVV10": 3.42, "HSE06": 4.28}}, "uniform_reversal": {"by the layered hexagonal structure": {"motion": "Each buckled layer flattens, and buckles the other way.", "barrier_meV_per_formula_unit": {"r²SCAN+rVV10": 422.1, "r²SCAN": 433.4, "PBEsol": 365.3, "LDA": 360.7, "HSE06": 420.8, "r²SCAN+rVV10 in VASP": 423.2}, "polarisation_uC_per_cm2": {"r²SCAN+rVV10": 119.0, "r²SCAN": 119.2, "PBEsol": 117.7, "LDA": 118.8}, "steepest_slope_as_a_field_there_and_back_MV_per_cm": {"r²SCAN+rVV10": [41.6, 41.1], "r²SCAN": [38.8, 38.2], "PBEsol": [43.3, 42.2], "LDA": [45.5, 44.1]}, "reversed_state's_energy_meV_per_formula_unit": {"r²SCAN+rVV10": -3.0, "r²SCAN": -3.1, "PBEsol": -2.9, "LDA": -2.8}, "r²SCAN+rVV10": {"anions'_mean_travel_against_the_cations_A": 1.223, "effective_charge_of_an_anion_over_that_travel_e": -2.92, "images": {"charge_switched_uC_per_cm2": [0.0, 1.0, 3.9, 14.3, 40.6, 78.5, 119.4, 163.1, 202.8, 225.8, 234.2, 237.0, 238.0], "energy_meV_per_formula_unit": [0.0, 6.9, 29.1, 87.4, 208.6, 356.8, 421.1, 347.5, 182.5, 71.6, 24.0, 3.4, -3.0], "largest_force_left_eV_per_A": 0.05}}, "top": {"r²SCAN+rVV10": {"a_A": 3.251, "c_A": 4.762, "c_over_a": 1.465, "mean_u": 0.5003, "least_and_most_buckling_of_a_column_A": [-0.02, 0.02], "volume_per_cation_site_A3": 21.79, "by_element": {"Al": {"coordination": 3.3, "bond_A": 1.825, "bader_charge_e": 2.5}, "Y": {"coordination": 4.2, "bond_A": 2.181, "bader_charge_e": 1.93}, "Sc": {"coordination": 4.0, "bond_A": 2.039, "bader_charge_e": 1.84}, "N": {"coordination": 3.1, "bond_A": 1.891, "bader_charge_e": -2.24}}, "mean_stress_in_the_plane_GPa": -32.9}, "gap_eV": {"r²SCAN+rVV10": 1.79, "HSE06": 2.45}}}}, "lowest_free_path_found": {"search": "PET-MAD relaxed 10 paths, towards 1 reversed state. The one that was kept, by its r²SCAN+rVV10 top, began as the route by the layered hexagonal structure, taken by single columns. It has 20 high summits in PET-MAD, of which r²SCAN+rVV10 refined 1.", "barrier_meV_per_formula_unit": {"r²SCAN+rVV10": 53.2, "r²SCAN": 48.4, "PBEsol": 51.2, "LDA": 54.7, "HSE06": 45.5, "r²SCAN+rVV10 in VASP": 53.3}, "r²SCAN+rVV10": {"barrier_eV_per_cell": 2.55, "barrier_over_the_lowest_uniform_one": 0.13, "columns_at_the_top": {"under a fifth of the way": 6, "on their way": 1, "over four fifths of the way": 17}}, "top": {"r²SCAN+rVV10": {"a_A": 3.251, "c_A": 5.363, "c_over_a": 1.65, "mean_u": 0.5578, "least_and_most_buckling_of_a_column_A": [-0.8, 0.8], "volume_per_cation_site_A3": 24.54, "by_element": {"Al": {"coordination": 3.9, "bond_A": 1.89, "bader_charge_e": 2.49}, "Y": {"coordination": 4.0, "bond_A": 2.207, "bader_charge_e": 1.97}, "Sc": {"coordination": 4.0, "bond_A": 2.07, "bader_charge_e": 1.87}, "N": {"coordination": 3.5, "bond_A": 1.946, "bader_charge_e": -2.25}}, "mean_stress_in_the_plane_GPa": -7.8}, "gap_eV": {"r²SCAN+rVV10": 3.19, "HSE06": 3.93}}}, "changes": {"from": "Al0.75Sc0.25N with Y on 16.7% of the cation sites, as a (0001) film at 0% biaxial strain", "the barrier to uniform reversal by the layered hexagonal structure, in meV per formula unit": {"r²SCAN+rVV10": 185.2, "r²SCAN": 187.0, "PBEsol": 173.6, "LDA": 172.9, "HSE06": 188.2, "methods_agree_on_the_sign": "yes"}, "the barrier on the lowest free path found, in meV per formula unit": {"r²SCAN+rVV10": 3.5, "r²SCAN": 1.2, "PBEsol": 3.9, "LDA": 5.2, "HSE06": -0.4, "methods_agree_on_the_sign": "too close to tell"}, "the polarisation that reverses by the layered hexagonal structure, in μC/cm²": {"r²SCAN+rVV10": 19.0, "r²SCAN": 18.4, "PBEsol": 20.1, "LDA": 21.2, "methods_agree_on_the_sign": "yes"}}, "r²SCAN+rVV10_structure_at_the_top_by_the_layered_hexagonal_structure": {"cell_A": [[9.753, 0.0, 0.0], [0.0, 11.262, 0.0], [0.0, 0.0, 9.525]], "fractional_positions": {"Al": "0.9889 0.9984 0.0012; 0.1541 0.2560 0.9743; 0.0044 0.1594 0.2162; 0.2151 0.4095 0.2169; 0.9895 0.9976 0.4407; 0.9862 0.1492 0.7227; 0.0434 0.5008 0.9940; 0.1578 0.9244 0.2149; 0.0416 0.5077 0.4520; 0.1354 0.7597 0.4728; 0.9749 0.6732 0.7225; 0.1469 0.9251 0.7269; 0.3360 0.1704 0.2136; 0.5364 0.4045 0.2322; 0.5106 0.2477 0.4716; 0.3670 0.5059 0.9820; 0.4645 0.7548 0.9927; 0.4870 0.9246 0.2060; 0.4634 0.7488 0.4450; 0.4837 0.9253 0.7410; 0.8520 0.2394 0.9905; 0.6675 0.1667 0.1966; 0.8383 0.2494 0.4476; 0.6710 0.1571 0.7508; 0.8037 0.7528 0.9680; 0.8170 0.9215 0.2222; 0.7008 0.4883 0.4611; 0.8284 0.9178 0.7258", "Y": "0.1612 0.2511 0.4676; 0.2292 0.4189 0.7334; 0.9593 0.6688 0.2225; 0.6567 0.0127 0.4745; 0.9105 0.3988 0.7142; 0.7225 0.5020 0.9659; 0.7906 0.7439 0.4853; 0.6115 0.6628 0.7264", "Sc": "0.1290 0.7508 0.9628; 0.3133 0.0064 0.9744; 0.5005 0.2563 0.9716; 0.3241 0.9928 0.4696; 0.3232 0.1674 0.7270; 0.5572 0.4020 0.6990; 0.2906 0.6620 0.2202; 0.3844 0.5155 0.4586; 0.2916 0.6723 0.7132; 0.6641 0.9936 0.9760; 0.8836 0.4033 0.2206; 0.6209 0.6584 0.2131", "N": "0.9884 0.9972 0.2179; 0.1707 0.2496 0.2208; 0.9803 0.1531 0.4454; 0.2026 0.4344 0.4666; 0.9856 0.9961 0.7244; 0.1297 0.2473 0.7234; 0.0088 0.1564 0.9957; 0.2071 0.4162 0.9817; 0.0653 0.5017 0.2130; 0.1340 0.7695 0.2070; 0.9887 0.6600 0.4732; 0.1433 0.9168 0.4601; 0.0697 0.5366 0.7327; 0.1198 0.7712 0.7314; 0.9474 0.6460 0.9743; 0.1446 0.9216 0.9822; 0.3224 0.0094 0.2196; 0.5021 0.2460 0.2068; 0.3564 0.1678 0.4814; 0.5441 0.4015 0.4646; 0.3148 0.9948 0.7255; 0.5108 0.2328 0.7354; 0.3159 0.1807 0.9603; 0.5243 0.4274 0.9668; 0.3792 0.4922 0.2283; 0.4562 0.7662 0.2107; 0.2962 0.6826 0.4613; 0.4894 0.8993 0.4666; 0.4132 0.5250 0.7131; 0.4456 0.7755 0.7275; 0.3110 0.6597 0.9758; 0.4841 0.9139 0.9809; 0.6530 0.0059 0.2155; 0.8366 0.2335 0.2115; 0.6755 0.1937 0.4656; 0.8814 0.4121 0.4552; 0.6580 0.9939 0.7361; 0.8297 0.2248 0.7273; 0.6844 0.1715 0.9804; 0.9076 0.3916 0.9785; 0.7018 0.4861 0.2234; 0.7740 0.7670 0.2250; 0.5997 0.6363 0.4578; 0.8379 0.9191 0.4606; 0.7275 0.4974 0.7018; 0.8145 0.7584 0.7271; 0.6337 0.6832 0.9778; 0.8393 0.9076 0.9877"}}, "run_times": ["one route's r²SCAN+rVV10 relaxations and elastic bands in our DFT code, with starts and steps from PET-MAD (96 atoms): 1,190 s on 8 vCPUs (AMD EPYC).", "a search for paths with PET-MAD, and its r²SCAN+rVV10 saddles in our DFT code, 2 runs (96 atoms): 2,007 to 4,113 s each on 16 vCPUs (AMD EPYC, Intel Xeon).", "r²SCAN+rVV10 single points in our DFT code, with a search for lower electronic states and Bader charges (96 atoms): 877 s on 8 vCPUs (Intel Xeon).", "the phases, bands and saddle relaxed again in r²SCAN, in our DFT code, with steps from PET-MAD (96 atoms): 861 s on 8 vCPUs (AMD EPYC).", "r²SCAN single points in our DFT code, with a search for lower electronic states (96 atoms): 430 s on 8 vCPUs (Intel Xeon).", "the phases, bands and saddle relaxed again in PBEsol, in our DFT code, with steps from PET-MAD (96 atoms): 535 s on 8 vCPUs (Intel Xeon).", "PBEsol single points in our DFT code, with a search for lower electronic states (96 atoms): 81 s on 8 vCPUs (Intel Xeon).", "the phases, bands and saddle relaxed again in LDA, in our DFT code, with steps from PET-MAD (96 atoms): 2,220 s on 8 vCPUs (Intel Xeon).", "LDA single points in our DFT code, with a search for lower electronic states (96 atoms): 129 s on 8 vCPUs (Intel Xeon).", "HSE06 single points in our DFT code, with a search for lower electronic states (96 atoms): 714 s on 16 vCPUs (AMD EPYC).", "r²SCAN+rVV10 single points in our DFT code, with a search for lower electronic states and Berry phases (96 atoms): 382 s on 8 vCPUs (AMD EPYC).", "r²SCAN single points in our DFT code, with a search for lower electronic states and Berry phases (96 atoms): 604 s on 8 vCPUs (Intel Xeon).", "PBEsol single points in our DFT code, with a search for lower electronic states and Berry phases (96 atoms): 171 s on 8 vCPUs (AMD EPYC).", "LDA single points in our DFT code, with a search for lower electronic states and Berry phases (96 atoms): 104 s on 8 vCPUs (AMD EPYC 9755)."]}